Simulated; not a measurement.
{"series": "Adatoms on one layer of pseudomorphic Ru on Pt(111)", "what_changes": "the adatom", "about": "These values are gathered from the members' own records, and the series may have further members that aren't given here. A pair of members is compared in the methods that have both. The methods disagree on it if two put it in opposite orders, each by more than any stated margin, and it's otherwise too close to tell if one is within that margin. Signs are counted likewise. A percentage is null where the mean size is within the margin. Agreement between methods doesn't show that they're right.", "quantities": [{"quantity": "barrier for hopping, in the easiest direction, in eV", "methods_and_checks": ["Plane-wave PAW in the DFT code. Sites and paths were searched on a learned potential that was corrected to each member's first method, and were converged in every semilocal one, while any hybrid's values are single points. A barrier for hopping is the highest saddle on the lowest route that was found from the adatom's lowest site to a copy of it, less that site's energy. On flat faces, mostly of metals, r²SCAN+rVV10's barriers have a median error of 26% against 87 measurements, which misses our mark of 20%. No strained, capped, alloyed or partly covered metal was among them."], "members": [{"member": "Co", "note": "Its own record lists a doubt.", "PBEsol": 0.441, "r²SCAN+rVV10": 0.123, "RPBE": 0.32}, {"member": "Cu", "note": "Its own record lists a doubt.", "PBEsol": 0.195, "r²SCAN+rVV10": 0.18, "RPBE": 0.156}, {"member": "Mo", "note": "Its own record lists a doubt.", "PBEsol": 0.402, "r²SCAN+rVV10": 0.394, "RPBE": 0.357}, {"member": "Ru", "note": "Its own record lists a doubt.", "PBEsol": 0.64, "r²SCAN+rVV10": 0.515, "RPBE": 0.53}, {"member": "W", "note": "Its own record lists a doubt, and the adatom is only metastable on the surface. A rearranged structure has an adsorption energy of -9.41 eV in PBEsol.", "PBEsol": 0.475, "r²SCAN+rVV10": 0.445, "RPBE": 0.433}, {"member": "Pt", "note": "Its own record lists a doubt.", "PBEsol": 0.52, "r²SCAN+rVV10": 0.49, "RPBE": 0.449}], "agreement": {"margin": 0.02, "all methods": {"on_each_member's_sign": {"agree": 6, "disagree": 0}, "on_each_pair's_order": {"agree": 12, "disagree": 2, "too_close_to_tell": 1}}, "r²SCAN+rVV10 against PBEsol": {"on_each_member's_sign": {"agree": 6, "disagree": 0}, "on_each_pair's_order": {"agree": 13, "disagree": 2}, "mean_difference": -0.0877, "mean_absolute_difference_as_percent_of_the_mean_size": 19.7, "mean_absolute_difference_in_changes_between_members_as_percent_of_their_mean_size": 71.9}, "RPBE against PBEsol": {"on_each_member's_sign": {"agree": 6, "disagree": 0}, "on_each_pair's_order": {"agree": 13, "disagree": 1, "too_close_to_tell": 1}, "mean_difference": -0.0713, "mean_absolute_difference_as_percent_of_the_mean_size": 16.0, "mean_absolute_difference_in_changes_between_members_as_percent_of_their_mean_size": 24.5}}}, {"quantity": "adsorption energy, in eV", "methods_and_checks": ["Plane-wave PAW in the DFT code. Sites and paths were searched on a learned potential that was corrected to each member's first method, and were converged in every semilocal one, while any hybrid's values are single points. An adsorption energy is from the clean slab and the free atom, and is negative where the atom binds. Against 26 measured adsorption energies of metal atoms, nearly all on metals, r²SCAN+rVV10's median error is 26% (0.53 eV; always guessing the measured median gives 15%), and it binds too strongly in 21. That misses our mark of 10%."], "members": [{"member": "Co", "note": "Its own record lists a doubt.", "PBEsol": -5.557, "r²SCAN+rVV10": -4.586, "RPBE": -4.249}, {"member": "Cu", "note": "Its own record lists a doubt.", "PBEsol": -3.96, "r²SCAN+rVV10": -3.956, "RPBE": -3.11}, {"member": "Mo", "note": "Its own record lists a doubt.", "PBEsol": -7.032, "r²SCAN+rVV10": -5.98, "RPBE": -5.721}, {"member": "Ru", "note": "Its own record lists a doubt.", "PBEsol": -7.274, "r²SCAN+rVV10": -6.284, "RPBE": -5.794}, {"member": "W", "note": "Its own record lists a doubt, and the adatom is only metastable on the surface. A rearranged structure has an adsorption energy of -9.41 eV in PBEsol.", "PBEsol": -8.617, "r²SCAN+rVV10": -7.81, "RPBE": -7.274}, {"member": "Pt", "note": "Its own record lists a doubt.", "PBEsol": -6.595, "r²SCAN+rVV10": -6.339, "RPBE": -5.384}], "agreement": {"margin": 0.02, "all methods": {"on_each_member's_sign": {"agree": 6, "disagree": 0}, "on_each_pair's_order": {"agree": 13, "disagree": 2}}, "r²SCAN+rVV10 against PBEsol": {"on_each_member's_sign": {"agree": 6, "disagree": 0}, "on_each_pair's_order": {"agree": 13, "disagree": 2}, "mean_difference": 0.68, "mean_absolute_difference_as_percent_of_the_mean_size": 10.5, "mean_absolute_difference_in_changes_between_members_as_percent_of_their_mean_size": 26.3}, "RPBE against PBEsol": {"on_each_member's_sign": {"agree": 6, "disagree": 0}, "on_each_pair's_order": {"agree": 15, "disagree": 0}, "mean_difference": 1.25, "mean_absolute_difference_as_percent_of_the_mean_size": 19.2, "mean_absolute_difference_in_changes_between_members_as_percent_of_their_mean_size": 12.3}}}, {"quantity": "barrier for exchange with a surface atom, in eV", "methods_and_checks": ["Plane-wave PAW in the DFT code. Sites and paths were searched on a learned potential that was corrected to each member's first method, and were converged in every semilocal one, while any hybrid's values are single points. In an exchange the adatom takes a surface atom's place, and that atom becomes the adatom. On flat faces, mostly of metals, r²SCAN+rVV10's barriers have a median error of 26% against 87 measurements, which misses our mark of 20%. No strained, capped, alloyed or partly covered metal was among them."], "members": [{"member": "Ru", "note": "Its own record lists a doubt.", "PBEsol": 1.339, "r²SCAN+rVV10": 1.118, "RPBE": 1.056}, {"member": "W", "note": "Its own record lists a doubt, and the adatom is only metastable on the surface. A rearranged structure has an adsorption energy of -9.41 eV in PBEsol.", "PBEsol": 0.829, "r²SCAN+rVV10": 0.707, "RPBE": 0.55}], "agreement": {"margin": 0.02, "all methods": {"on_each_member's_sign": {"agree": 2, "disagree": 0}, "on_each_pair's_order": {"agree": 1, "disagree": 0}}, "r²SCAN+rVV10 against PBEsol": {"on_each_member's_sign": {"agree": 2, "disagree": 0}, "on_each_pair's_order": {"agree": 1, "disagree": 0}, "mean_difference": -0.171, "mean_absolute_difference_as_percent_of_the_mean_size": 15.8, "mean_absolute_difference_in_changes_between_members_as_percent_of_their_mean_size": 19.4}, "RPBE against PBEsol": {"on_each_member's_sign": {"agree": 2, "disagree": 0}, "on_each_pair's_order": {"agree": 1, "disagree": 0}, "mean_difference": -0.281, "mean_absolute_difference_as_percent_of_the_mean_size": 25.9, "mean_absolute_difference_in_changes_between_members_as_percent_of_their_mean_size": 0.8}}}]}